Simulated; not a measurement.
{"formula": "RbCu2VS4", "space_group": "Ama2", "property": "point defect", "of": {"defect": "S vacancy", "site": ["S", "4b", 0.25, 0.2991, 0.5096]}, "method": {"name": "DD-RSH-CAM supercell at one k-point, with the atoms held where r²SCAN left them after a search in PBEsol, and corrected for its size", "program": "VASP 6.6.1, with our DFT code for the band gap and the permittivities, and pydefect 0.10.1 for the correction", "known_error": "Seven anion vacancies' levels were 0.2 eV from measured ones on average."}, "notes": ["The remaining notes are on the crystal's structure and ground state.", "r²SCAN puts Cu's and Ag's filled d levels too high, so such a compound's gap is typically 0.6 to 1.1 eV too narrow, and can close."], "caution": "Some of these results are doubtful; see the notes after them.", "structure": {"cell": {"a": 7.404, "b": 18.397, "c": 5.391}, "sites": [["Rb", "4b", 0.25, 0.1826, 0], ["Cu", "4a", 0, 0, 0.2629], ["Cu", "4b", 0.25, 0.396, 0.2464], ["V", "4b", 0.25, 0.3934, 0.7468], ["S", "4b", 0.25, 0.2991, 0.5096], ["S", "4b", 0.25, 0.4927, 0.5137], ["S", "8c", 0.0095, 0.3942, 0.9814]], "relaxed_in": "r²SCAN", "starting_structure": "a measured one from the Crystallography Open Database"}, "values": {"host_band_gap_eV": 3.07, "stable_charges": [1, 0], "further_charges_may_be_stable": true, "transition_levels": [{"charges": "+1/0", "above_valence_band_eV": 1.51, "below_conduction_band_eV": 1.56}]}, "ground_state": {"method": "r²SCAN", "program": "our DFT code", "energy_above_hull_meV_per_atom": 0, "magnetic_order": "none"}, "notes_on_the_results": {"notes": ["Charges from +2 to 0 were calculated, in a supercell of 64 atoms whose images lie 12.1 Å apart. There, at one mean-value k-point, away from Γ, VASP relaxed eight defect structures with PBEsol, and then, with r²SCAN, the best at each charge that the defect held. A relaxation stops, often at its first step in the second functional, once it is predicted to gain under 4 meV more in the first or 8 meV in the second, and that gain is counted. One that runs out of steps may have up to 50 meV left. The size correction (after Kumagai and Oba) uses a static permittivity of 7.5 to 8.7 by axis. Of three sites it is on the one that is lowest at a charge of +2, by 0.20 and 0.47 eV in PBEsol. Its other charges were started only there, and on another site its levels may differ.", "VASP then ran DD-RSH-CAM on three of the defect's structures and on the perfect cell, with the atoms held. Those are the states that were stable in r²SCAN or might become so, and the hybrid hasn't tested any other charge. The valence-band top is the perfect cell's highest level, moved by r²SCAN's step from its k-point to the true top, and the gap of 3.1 eV is DD-RSH-CAM's by our DFT code. DD-RSH-CAM's share of exact exchange falls from 100% at short range to 18% at long range, which is the inverse of the crystal's electronic permittivity, and is half way between at 0.4 Å. Where a band edge is made of d levels whose shell isn't full, DD-RSH-CAM's gap can be far too wide: by 1 to 3 eV in the monoxides from MnO to NiO (Liu et al., 2020, J. Phys.: Condens. Matter 32, 015502). In our tests it is 0.7 eV too wide in TiO₂, whose shell is empty, and in LiCoO₂, whose cobalt has no moment, it is 6.5 eV where HSE06 gives 4.2. In our tests DD-RSH-CAM gives Cu₂O its measured gap, but makes those of CuCl, CuBr and CuI 0.5 to 0.8 eV too wide.", "As the Fermi level rises through the gap, the defect's charge goes from +1 to 0. (+1/0) lies 1.51 eV above the valence-band top and 1.56 eV below the conduction-band bottom. No negative state was found to be stable in the gap.", "Counting from the valence-band top, the study from r²SCAN's energies, in HSE06's gap of 2.1 eV, has (+1/0) at 1.17 eV. That puts (+1/0) 0.97 eV below HSE06's conduction-band bottom.", "At a charge of +1, with one unpaired electron and 72% of the atoms' spin on one V, its nearest V (at first 2.15 Å away) moves about 0.15 Å outwards, and its nearest Cu (at first 2.28 Å away) moves about 0.5 Å outwards. At a charge of 0, its nearest V (at first 2.15 Å away) moves about 0.15 Å outwards, and its nearest Cu (at first 2.28 Å away) moves by under 0.05 Å on average.", "At a charge of 0, DD-RSH-CAM leaves a force of 1.1 eV/Å, net of any in the perfect cell, on an atom, so that state might gain up to some tenths of an eV by relaxing.", "No run was made at a negative charge, since the search stops where PBEsol shows no level of the defect's own for more electrons, so such a state isn't ruled out."]}, "run_times": {"this_property": ["Our DFT code, r²SCAN DFPT permittivity and Born charges with their ground state (16 atoms, 72 k-points, further k-points of its own for the field's response): 27 s on 16 vCPUs (AMD EPYC).", "Our DFT code, RPA@r²SCAN dielectric matrix at one q-point with its ground state (16 atoms, 4 k-points, 1,532 empty bands, 150 eV screening cutoff): 48 s on 16 vCPUs (AMD EPYC).", "Our DFT code, DD-RSH-CAM single point (16 atoms, 48 k-points): 3.6 min on 16 vCPUs (Intel Xeon).", "Our DFT code, DD-RSH-CAM's screened stand-in single point with band energies (16 atoms, 48 k-points, bands at 1 k-point): 5.9 min on 16 vCPUs (Intel Xeon).", "Our DFT code, r²SCAN single point (16 atoms, 36 k-points): 36 s on 4 vCPUs (Intel Xeon Platinum 8259CL).", "Our DFT code, HSE06 single point with band energies (16 atoms, 48 k-points, bands at 1 k-point): 4.1 min on 16 vCPUs (AMD EPYC).", "Our DFT code, r²SCAN single point with band energies (16 atoms, 48 k-points, bands at 4 k-points): 18 s on 4 vCPUs (AMD EPYC).", "Our DFT code, r²SCAN DFPT Γ-point phonons, permittivity and Born charges with their ground state (16 atoms, 72 k-points, further k-points of its own for the field's response): 4.0 min on 4 vCPUs (AMD EPYC 9R45).", "pydefect, finite-size charge corrections, 10 runs: 2 to 3 s each on 4 vCPUs (AMD EPYC), summing to 22 s.", "Its runs, timed or not, include those on the perfect crystal, and the semilocal search for the defect's structures."]}}